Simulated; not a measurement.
{"formula": "YV0.25As0.75O4", "space_group": "I4_1/amd", "property": "random alloy", "of": {"alloy": "YV1-xAsxO4", "x": 0.75}, "method": {"name": "r²SCAN on a special quasirandom cell of 96 atoms, at 0 K and without the entropy of mixing; the gap is HSE06's without spin–orbit coupling, self-consistent on one k-point, plus what a dense mesh adds in the end members, and with degenerate band edges averaged", "program": "The DFT code, and icet 4.0 for the arrangement"}, "notes": ["In our tests two codes' mixing energies differed by up to 1.3 meV per atom, which here would be 0.04 eV in the interaction parameter.", "The cell holds only 4 V atoms, so it is a rough stand-in for a random alloy.", "The distances are means over each shared site's 4 nearest atoms."], "caution": "Some of these results are doubtful; see the notes after them.", "values": {"band_gap_eV": 5.24, "band_gap_with_spin_orbit_eV": 5.24, "gap_type": null, "bowing_at_this_x_eV": null, "end_members_gaps_in_this_structure_eV": {"YVO4": 4.49, "YAsO4": 6.11}, "mixing_energy_meV_per_atom": -0.4, "interaction_parameter_eV_per_shared_site": -0.014, "formation_energy_eV_per_atom": -2.79, "density_g_per_cm3": 4.67, "volume_Å3_per_atom": 13.15, "volume_above_vegards_law_percent": 0.0, "mean_nearest_neighbour_distances_Å": {"V–O": 1.71, "As–O": 1.69}}, "structure": {"origin_choice": 2, "cell": {"a": 7.082, "c": 6.295}, "sites": [["Y", "4a", 0, 0.75, 0.125], [{"V": 0.25, "As": 0.75}, "4b", 0, 0.25, 0.375], ["O", "16h", 0, 0.068, 0.2009]], "relaxed_in": "r²SCAN", "starting_structure": "one between the relaxed YVO4 and YAsO4, both begun in the structure of YVO4, which is a measured one from the Crystallography Open Database"}, "ground_state": {"method": "r²SCAN", "program": "dft", "energy_above_hull_meV_per_atom": 0}, "notes_on_the_results": {"notes": ["The conduction bottom has only 27% of its weight at Γ, unlike an end member's, so the gap counts as neither direct nor indirect. It may be narrower in a larger cell.", "The bowing has no value, since a band edge is unlike the end members'. Taken as they stand, the gaps would give 2.51 eV.", "The structure is the supercell's average, in YVO4's symmetry, and the atoms lie up to 0.03 Å from its sites. A learned potential took the relaxation's first steps, and DFT finished it.", "The formation energy is relative to hcp Y (ferromagnetic in r²SCAN, unlike the real metal; the moments lower that metal by about 40 meV per Y atom), black As (not its usual form), bcc V and O₂ molecules."], "on_the_method": {"known_error": "In our tests on 35 oxides of early transition metals to which it gave over 4 eV, HSE06's gap was always wider than the measured one, mostly an edge of absorption, by 1.0 eV on average."}}, "run_times": {"this_property": ["r²SCAN single point, 3 runs (12 atoms): from 4 s (4×4×4 k-mesh, spin-polarised) to 7 s (4×4×4 k-mesh) on 4 vCPUs, summing to 17 s.", "r²SCAN relaxation (12 atoms, 4×4×4 k-mesh, 6 steps): 7 s on 4 vCPUs (Intel Xeon 6975P-C).", "r²SCAN single point with band energies, 3 runs (12 atoms, 4×4×4 k-mesh): from 3 s (bands at 9 k-points) to 11 s (bands at 10 k-points) on 4 vCPUs, summing to 21 s.", "The learned potential PET-MAD, first guess at the structure, which DFT may not use (12 atoms): 12 s on 4 vCPUs (AMD EPYC).", "r²SCAN single point, 4 runs (12 atoms): from 8 s (4×4×4 k-mesh) to 12 s (256 k-points) on 4 vCPUs (Intel Xeon), summing to 40 s.", "r²SCAN relaxation, 2 runs (12 atoms): 11 s (4×4×4 k-mesh, 4 steps) and 11 s (45 k-points, 7 steps) on 4 vCPUs (Intel Xeon).", "r²SCAN relaxation (96 atoms, 2×2×2 k-mesh, 4 steps): 79 s on 16 vCPUs (Intel Xeon).", "r²SCAN single point with band energies, 5 runs (12 atoms): from 4 s (2×2×2 k-mesh, bands at 4 k-points) to 10 s (4×4×4 k-mesh, bands at 60 k-points) on 4 vCPUs (Intel Xeon), summing to 34 s.", "r²SCAN single point with band energies (96 atoms, 1 k-point, bands at 14 k-points): 91 s on 16 vCPUs (Intel Xeon).", "The learned potential PET-MAD, relaxations of the shaken end members, with the choice of their supercell (96 atoms): 66 s on 4 vCPUs (AMD EPYC).", "HSE06 single point with band energies, 4 runs (12 atoms, bands at 4 k-points): from 8 s (32 k-points) to 38 s (2×2×2 k-mesh) on 16 vCPUs (Intel Xeon), summing to 80 s.", "icet and the learned potential PET-MAD, search for a special quasirandom structure, and its relaxation to start DFT from (96 atoms): 43 s on 4 vCPUs (AMD EPYC).", "r²SCAN+SOC single point with band energies, 2 runs (12 atoms, 2×2×2 k-mesh, bands at 4 k-points): 9 s each on 4 vCPUs (Intel Xeon).", "HSE06 single point with unfolded bands (96 atoms, 1 k-point, bands at 4 k-points): 24 min on 16 vCPUs (Intel Xeon).", "Together these used 7.8 vCPU-hours.", "Its runs, timed or not, include those on its pure end members."]}}